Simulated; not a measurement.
{"formula": "Zr2CoPTe", "space_group": "P6_3/mmc", "property": "optical response and colour of a metal", "method": {"name": "r²SCAN", "program": "dft", "known_error": "In our tests on 21 metals, its reflectance near 633 nm missed the measured one by 4 percentage points in the median, but by 19 to 28 in copper, TiN and AuAl₂, and in an earlier test by 38 in VN."}, "notes": ["The spectrum is that of independent particles, without local fields or spin–orbit coupling. The free electrons' damping isn't calculated, but taken as 0.1 eV. The transitions between bands are smeared by 0.1 eV, and their lifetimes, which would smooth peaks and dips, are left out.", "A reflectance is a flat surface's at normal incidence, and the colour is that of its mirror reflection in daylight. They and ε are means over polarisations. The film is free-standing and has that mean ε, and the sunlight is AM1.5G. The sphere is far smaller than the wavelength, and a value for a range is a mean over photon energy. The dip is the lowest clear local minimum from 390 to 750 nm, and its place is only rough.", "These are the figures of the magnetic order that is given, and can change much with that order. The plasma energy and colour can be far off if the moments are false.", "The lowest plasmon is taken as the first energy at which ε₁ rises through zero with an ε₂ under 2, or under 5 if that zero is sharp. The strongest peak of energy loss can lie far higher. Over 8 eV ε₁ often grazes zero, so the plasmon can be many eV wide, and another zero could have counted. Its energy hasn't been tested against measurement.", "The remaining notes are on the crystal's structure and ground state.", "r²SCAN can give a metal moments that are too large, or that the real one lacks, and can choose the wrong order."], "values": {"unscreened_plasma_energy_of_free_electrons_eV": 2.33, "least_unscreened_plasma_energy_over_polarisations_eV": 0.62, "polarisation_of_plasmon_and_onset": "across c", "lowest_plasmon_eV": 18.65, "interband_onset_eV": null, "reflectance_percent": {"450 nm": 51, "550 nm": 45, "633 nm": 43, "650 nm": 44}, "permittivity_at_633_nm": {"ε1": 11, "ε2": 14}, "dip_in_reflectance": {"wavelength_nm": 610, "reflectance_percent": 42}, "interband_ε2": {"0.5 eV": 11, "0.75 eV": 5.2, "1 eV": 4.4, "1.25 eV": 15, "1.5 eV": 18, "2 eV": 14, "3 eV": 18, "5 eV": 9.9}, "colour_CIELAB": {"L*": 73, "a*": -1, "b*": -5, "C*": 5}, "sunlight_absorbed_by_an_opaque_piece_percent": 54, "daylight_through_a_10_nm_film_percent": 26, "width_of_hyperbolic_range_eV": 0.0, "absorption_of_a_small_sphere_in_water_um2_per_um3": {"400 to 700 nm": 9.3, "700 to 1350 nm": 2.9}, "mean_interband_ε2_from_800_to_2500_nm": 10}, "structure": {"cell": {"a": 3.794, "c": 15.02}, "sites": [["Zr", "4f", "1/3", "2/3", 0.639], ["Co", "2b", 0, 0, 0.25], ["P", "2c", "1/3", "2/3", 0.25], ["Te", "2a", 0, 0, 0]], "relaxed_in": "r²SCAN", "starting_structure": "a calculated one, made by putting other elements into a structure from the Materials Project or the Crystallography Open Database and relaxing it with the learned potential PET-OMat"}, "ground_state": {"method": "r²SCAN", "program": "dft", "energy_above_hull_meV_per_atom": 43, "magnetic_order": "antiferromagnetic"}, "notes_on_the_results": {"notes": ["The free electrons' plasma energy is 2.33 eV (2.8 across c and 0.6 along c). The plasmon is given for light polarised across c, where the crystal conducts best. That polarisation's ε₁ first rises through zero at 0.65 eV, but with an ε₂ of 7.6 that is too damped to count as a plasmon. The lowest zero that is sharp, or has little loss, is the plasmon at 18.65 eV.", "Up to 8 eV, the mean ε₂ of the transitions between bands has local peaks of 20 at 1.4 eV and 22 at 2.7 eV. For light polarised across c, the ε₂ of the transitions between bands is already over 1 at 0.3 eV, the lowest energy that is looked at, so no onset is given. A clear window, in which it stays under 1 just above the plasmon, is looked for only where the plasmon lies under 5 eV.", "Between 0.5 and 5 eV, a small sphere of it in water absorbs with its most prominent peak at 0.65 eV, where its cross-section for each volume is 5.7 μm² per μm³ and ε is −0.04 + 7.7i for the polarisation that absorbs most. By 5 eV that cross-section has risen further, to 47. The sphere's plasmon needs ε₁ near −3.5 and a small ε₂.", "From 5.38 eV to 6.35 eV, ε₁ is negative for one polarisation and positive for another, and that is the widest of several such stretches. But to count as hyperbolic it has to be larger in size than ε₂ in both, and no such range is 0.05 eV wide. Within that stretch it comes nearest at 6.09 eV, where ε is −2.4 + 8.8i across c and 3.0 + 11i along c."]}, "run_times": {"this_property": ["r²SCAN single point with independent-particle optics (10 atoms, 676 k-points, 148 bands, k·p interpolation between the k-points, spin-polarised): 79 s on 16 vCPUs (AMD EPYC)."]}}